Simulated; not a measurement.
{"formula": "Ba2TiNbO6", "space_group": "Fm-3m", "property": "surface energy and work function", "of": {"face": "(1 0 0)", "terminations": ["Ba2O2, with TiNbO4 at 2.02 Å beneath it as cut", "TiNbO4, with Ba2O2 at 2.02 Å beneath it as cut"]}, "method": {"name": "r²SCAN on a slab", "program": "dft", "known_error": "In our r²SCAN tests, work functions were 0.2 eV too low on average and up to 0.7 (37 faces of 16 crystals), and five elements' mean surface energies within 21% of measurement; compounds' are untested."}, "notes": ["The surface stress is rough: in our test on one face of a metal, it went from 0.8 to 1.9 N/m with the mesh and the thickness.", "The cut breaks 24.4 Ba–O (2.86 Å), 3.1 Nb–O (2.03 Å) and 3.1 Ti–O (2.02 Å) bonds per nm², for the two new faces together.", "The slab's two sides differ, so its energy and stress are their means, and any pair of numbers is in the order of the terminations.", "The slab's atoms weren't shaken in DFT, so any distortion that orders the orbitals at the face may have been missed. In our tests with a U on six faces whose ions have a choice of orbitals, shaking lowered two surface energies, by 12 and 23%.", "The slab is bare and stoichiometric. A learned potential (PET-OMat) chose its cut and starting positions, from which r²SCAN relaxed it, with its middle held. A reconstruction may have been missed, and no other thickness was tried."], "caution": "Some of these results are doubtful; see the notes after them.", "structure": {"cell": {"a": 8.097}, "sites": [["Ba", "8c", 0.25, 0.25, 0.25], ["Ti", "4a", 0, 0, 0], ["Nb", "4b", 0.5, 0.5, 0.5], ["O", "24e", 0.2493, 0, 0]], "relaxed_in": "r²SCAN", "starting_structure": "a calculated one from the Alexandria database", "slab": {"atoms": 30, "thickness_A": 12.1, "surface_cell": {"a": 5.73, "b": 5.73, "gamma": 90.0}}}, "values": {"mean_surface_energy_J_per_m2": 1.21, "work_function_eV": null, "mean_tensile_surface_stress_averaged_over_directions_N_per_m": 2.4, "outer_atoms_move_out_from_slab_middle_A": [{"O": -0.06, "Ba": -0.07}, {"Ti": -0.11, "Nb": -0.09, "O": -0.01}]}, "ground_state": {"method": "r²SCAN", "program": "dft", "energy_above_hull_meV_per_atom": 0, "magnetic_order": "none"}, "notes_on_the_results": {"notes": ["Those differ slightly, which adds to the error of any difference between the runs, and can by itself fail a check.", "The slab holds its electrons so weakly that some spill across the vacuum. So its levels are unreliable, and aren't given as values.", "In r²SCAN+U (U = 1.4 eV on Ti) the crystal is a metal. Here it's relaxed and cut without the U, which our slabs keep only for closed shells, or for magnets with a clear gap. The slab's d or f electrons may still have settled in other orbitals than the crystal's, which isn't checked directly.", "Another cut of this face gives 1.45 J/m²."]}, "run_times": {"this_property": ["The learned potential PET-OMat, first guess at the structure, which DFT may not use (10 atoms): 9 s on 4 vCPUs (AMD EPYC).", "The learned potential PET-OMat, screening and relaxations of candidate slabs, 4 runs (at most 112 atoms): from 27 s (1 face) to 1.8 min (8 faces) on 16 vCPUs (Intel Xeon), summing to 3.6 min.", "r²SCAN relaxation in a fixed cell (30 atoms, 49 k-points, cell with vacuum, 5 steps): 2.6 min on 16 vCPUs (Intel Xeon).", "r²SCAN single point, 2 runs (30 atoms, 100 k-points, cell with vacuum): 41 s each on 16 vCPUs (AMD EPYC).", "r²SCAN single point, 2 runs (10 atoms): 51 s (1,700 k-points) and 2.5 min (1,610 k-points) on 4 vCPUs (AMD EPYC).", "r²SCAN single point, 3 runs: from 29 s (40 atoms, 70 k-points, cell with vacuum) to 65 s (60 atoms, 60 k-points, cell with vacuum) on 16 vCPUs (AMD EPYC), summing to 2.5 min.", "r²SCAN relaxation in a fixed cell, 3 runs (cell with vacuum): from 24 s (30 atoms, 49 k-points, 7 steps) to 57 s (60 atoms, 28 k-points, 7 steps) on 16 vCPUs (AMD EPYC), summing to 1.9 min.", "Together these used 3.4 vCPU-hours.", "These runs were for 4 cuts of its faces together."]}}